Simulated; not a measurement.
{"material": "amorphous Fe₆₄B₂₆Ta₁₀", "nominal_atomic_percent": {"B": 26.0, "Fe": 64.0, "Ta": 10.0}, "how_its_cells_were_made": "The learned potential PET-OMat-S 1.0 cooled 4 melts of about 100 atoms (starting temperature 3300 to 3800 K) at 91 to 110 K/ps, with its pressure corrected to DFT's, to 45% of their starting temperature, and then to 300 K in a few ps. VASP, in r²SCAN at one k-point, with collinear spin from a ferromagnetic start, then relaxed each glass's atoms and volume at 0 K. So fast a quench leaves more disorder than a real glass has, and the composition may really crystallise or unmix.", "cell": "Number 4 of 4. One cell's values scatter about the glass's.", "atoms_in_the_cell": {"B": 26, "Fe": 64, "Ta": 10}, "structure": {"method": "A learned potential's quench, relaxed in r²SCAN by VASP.", "cubic_cell_side_angstrom": 10.236, "positions_angstrom": {"B": [[8.36, 7.09, 0.35], [0.61, 1.81, 3.1], [9.48, 5.62, 6.4], [6.75, 7.43, 1.07], [2.47, 1.93, 0.21], [7.05, 1.79, 0.85], [9.67, 4.31, 1.32], [7.41, 3.17, 8.33], [0.44, 6.86, 6.69], [7.82, 4.82, 9.24], [7.12, 3.22, 1.85], [3.14, 7.94, 9.03], [4.52, 10.05, 1.58], [9.55, 9.73, 9.1], [2.65, 9.49, 8.08], [9.92, 0.52, 6.14], [4.69, 7.11, 8.42], [3.17, 5.11, 6.33], [1.44, 9.36, 1.35], [5.01, 8.73, 5.92], [7.24, 3.54, 6.5], [5.55, 6.02, 4.23], [8.97, 7.58, 3.72], [2.41, 3.67, 7.61], [0.46, 4.7, 2.66], [4.96, 1.63, 5.44]], "Fe": [[0.9, 2.81, 1.41], [4.94, 6.48, 6.12], [0.72, 0.69, 0.05], [3.31, 7.88, 6.96], [0.79, 2.33, 6.6], [8.94, 7.52, 5.75], [2.09, 6.1, 2.85], [1.52, 5.0, 0.79], [0.82, 0.26, 7.83], [4.81, 8.18, 0.22], [0.94, 8.83, 6.01], [3.78, 5.92, 9.99], [6.37, 0.13, 6.04], [2.1, 6.74, 5.35], [1.51, 3.48, 3.93], [9.16, 3.82, 5.45], [8.54, 4.33, 3.16], [4.53, 1.43, 10.23], [6.39, 6.46, 9.51], [8.94, 2.23, 2.18], [8.97, 9.64, 4.66], [4.98, 0.05, 3.92], [0.91, 3.1, 9.11], [7.43, 0.36, 3.02], [9.39, 1.74, 4.49], [5.79, 8.55, 2.55], [6.62, 7.78, 7.22], [4.05, 2.49, 3.9], [4.37, 4.97, 7.92], [4.02, 7.73, 4.27], [9.75, 6.45, 1.97], [5.45, 1.83, 2.15], [8.17, 1.71, 6.62], [6.98, 1.14, 9.02], [7.38, 5.55, 5.38], [3.61, 5.03, 4.23], [9.73, 5.53, 9.91], [7.65, 8.68, 9.48], [2.81, 1.47, 8.33], [5.88, 4.3, 3.03], [10.01, 8.44, 0.41], [8.29, 8.61, 2.1], [8.54, 3.1, 0.01], [10.09, 0.12, 2.4], [2.91, 9.8, 10.15], [7.62, 5.25, 1.11], [3.27, 8.52, 2.21], [9.22, 4.14, 7.82], [8.53, 9.51, 7.23], [7.3, 6.48, 3.11], [9.31, 1.61, 8.61], [5.28, 4.12, 5.56], [1.95, 7.37, 0.52], [10.12, 5.87, 4.35], [1.24, 0.66, 4.72], [0.91, 8.21, 8.45], [6.65, 5.09, 7.61], [6.35, 10.02, 0.72], [8.83, 6.77, 8.14], [6.77, 8.26, 4.76], [3.29, 3.6, 9.47], [1.17, 4.63, 6.1], [8.61, 0.42, 0.52], [3.15, 2.93, 5.95]], "Ta": [[6.86, 2.43, 4.44], [3.34, 0.16, 6.03], [3.48, 3.62, 1.74], [4.77, 6.24, 1.97], [5.05, 9.56, 8.29], [2.62, 0.9, 2.35], [5.33, 2.34, 7.54], [5.85, 3.77, 10.12], [0.96, 8.4, 3.42], [1.69, 5.77, 8.41]]}}, "density": {"method": "The volume that VASP's r²SCAN gave after the learned potential's quench.", "known_error": "Against 31 measured amorphous metals it was 3% high on average, and its root-mean-square error in a change was 9%.", "g_per_cm3": 8.77}}